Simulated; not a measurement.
{"formula": "ZnGeAs2", "space_group": "I-42d", "property": "the elastic constants, and the bulk, shear and Young's moduli, in a hybrid", "method": {"name": "small strains in a hybrid, starting from the crystal as relaxed in HSEsol", "program": "dft", "run_in": "HSEsol", "as_run": ["The DFT code strained the relaxed crystal in HSEsol. Its stresses are corrected for a coarse k-mesh by runs of r²SCAN."], "in_general": "The crystal is strained slightly along each independent direction, in the hybrid that relaxed it and its own magnetic order. Each cell's atoms are relaxed on a coarse k-mesh, and r²SCAN's change of stress on a fine one corrects for that, except in a magnetic or correlated insulator, or where a strain nearly closes r²SCAN's gap. The moduli are Hill's means at 0 K. The DFT code relaxes the crystal and each strained cell's atoms, and gives the stresses. Our own scripts combine them and fit the constants."}, "notes": ["The DFT code strained the relaxed crystal in HSEsol. Its stresses are corrected for a coarse k-mesh by runs of r²SCAN."], "values": {"bulk_modulus_in_GPa": 75, "shear_modulus_in_GPa": 45, "Young's_modulus_in_GPa": 113}, "structure": {"cell": {"a": 5.641, "c": 11.104}, "sites": [["Zn", "4a", 0, 0, 0], ["Ge", "4b", 0, 0, 0.5], ["As", "8d", 0.2527, 0.25, 0.125]], "relaxed_in": "HSEsol", "starting_structure": "a measured one from the Crystallography Open Database"}, "notes_on_the_results": {"notes": ["Elastic constants in GPa (atoms relaxed under strains of about 1%, x along a and y in the plane of a and b): C₁₁ = 116, C₁₂ = 53.0, C₁₃ = 54.5, C₃₃ = 115, C₄₄ = 58.8, C₆₆ = 57.3.", "A polycrystal, by Hill's mean: bulk modulus 74.7 GPa, shear modulus 45.2 GPa, Young's modulus 113 GPa, Poisson's ratio 0.25.", "Held at the hybrid's lattice and not its own, and with its atoms relaxed, r²SCAN gives a bulk modulus of 76.4 GPa and a shear modulus of 45.0 GPa."]}, "run_times": {"this_calculation": ["r²SCAN relaxation in a fixed cell for the elastic constants (8 atoms, 288 k-points, 3 steps): 42 s on 4 vCPUs (AMD EPYC).", "r²SCAN relaxation in a fixed cell for the elastic constants, 4 runs (8 atoms, 288 k-points, 5 steps): 22 to 59 s each on 16 vCPUs (AMD EPYC), summing to 2.5 min.", "HSEsol relaxation in a fixed cell for the elastic constants, 4 runs (8 atoms, 75 k-points, 2 steps): 84 s to 7.2 min each on 16 vCPUs (AMD EPYC), summing to 12 min.", "r²SCAN single point for the elastic constants, 8 runs (8 atoms): from 7 s (75 k-points) to 48 s (288 k-points) on 4 vCPUs, summing to 2.8 min.", "Together these used 4.1 vCPU-hours."]}}